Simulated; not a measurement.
{"formula": "Rb3(CO3)F", "space_group": "R-3c", "property": "Seebeck coefficient against doping and temperature", "of": {"carriers": "electrons"}, "method": {"name": "Boltzmann equation at a constant relaxation time, on r²SCAN's bands with spin–orbit coupling", "program": "The DFT code and BoltzTraP2 26.3.1", "known_error": "In our only tests with gaps over 1 eV in r²SCAN, on three oxides and TiCoSb, whose gaps reach 2.2 eV, it fell short of all 14 measured coefficients, typically by a third."}, "notes": ["BoltzTraP2 interpolated the bands from 63 k-points that symmetry leaves distinct, and misses further points near the edges by about 1 meV.", "Each mass is that of one parabolic band with as many electrons and the same conductivity or Seebeck coefficient.", "The values without an axis are for grains of all orientations side by side.", "While one sign of carrier conducts, the coefficient depends on how the relaxation time changes with energy, and not on its length. The second set of values has scattering in proportion to the density of states, which in doped crystals missed measurements by more, nearly always falling short, and sometimes had the wrong sign.", "The highest power factor is sought among the dopings of 10¹⁷ to 10²¹ per cm³ that give the coefficient the carriers' own sign, and leave the Fermi level within 0.5 eV of the gap.", "Doping only moves the Fermi level in the static crystal's bands, which is crude at 10²¹ per cm³. Phonon drag and polarons are left out, and whether the crystal can be so doped or so heated isn't calculated.", "The remaining notes are on the crystal's structure and ground state.", "The gap in r²SCAN is typically 20 to 30% too narrow, by our tests."], "caution": "Some of these results are doubtful; see the notes after them.", "structure": {"cell": {"a": 7.809, "c": 17.018}, "sites": [["Rb", "18e", 0.4283, 0, 0.25], ["C", "6a", 0, 0, 0.25], ["O", "18e", 0.8339, 0, 0.25], ["F", "6b", 0, 0, 0]], "relaxed_in": "r²SCAN", "starting_structure": "a measured one from the Crystallography Open Database"}, "values": {"net_doping_per_cm3": [1e+18, 1e+19, 1e+20, 1e+21], "seebeck_coefficient_microvolt_per_K": {"300 K": [-410, -218, -71, null], "600 K": [-500, -304, -128, null], "900 K": [-553, -356, -171, null]}, "seebeck_coefficient_with_scattering_by_density_of_states_microvolt_per_K": {"300 K": [-361, -176, -47, null], "600 K": [-452, -258, -92, null], "900 K": [-504, -308, -129, null]}, "seebeck_coefficient_by_axis_microvolt_per_K": {"a": {"300 K": [-410, -218, -71, null], "600 K": [-499, -303, -128, null], "900 K": [-552, -355, -170, null]}, "c": {"300 K": [-410, -219, -72, null], "600 K": [-501, -305, -129, null], "900 K": [-554, -357, -172, null]}}, "conductivity_over_relaxation_time_1e18_per_ohm_m_s": {"300 K": [0.053, 0.53, 5.2, null], "600 K": [0.052, 0.52, 5.1, null], "900 K": [0.051, 0.51, 5.0, null]}, "conductivity_over_relaxation_time_by_axis_1e18_per_ohm_m_s": {"a": {"300 K": [0.052, 0.52, 5.0, null], "600 K": [0.051, 0.51, 4.9, null], "900 K": [0.05, 0.5, 4.8, null]}, "c": {"300 K": [0.056, 0.56, 5.5, null], "600 K": [0.055, 0.55, 5.4, null], "900 K": [0.054, 0.54, 5.4, null]}}, "fermi_level_above_the_conduction_band_bottom_eV": {"300 K": [-0.06, 0.01, 0.14, null], "600 K": [-0.17, -0.04, 0.13, null], "900 K": [-0.3, -0.12, 0.1, null]}, "conductivity_mass_in_electron_masses": {"300 K": [0.53, 0.53, 0.54, null], "600 K": [0.54, 0.54, 0.55, null], "900 K": [0.55, 0.55, 0.56, null]}, "seebeck_mass_in_electron_masses": {"300 K": [0.52, 0.52, 0.53, null], "600 K": [0.53, 0.53, 0.53, null], "900 K": [0.53, 0.53, 0.53, null]}, "highest_power_factor_over_relaxation_time_1e10_W_per_m_K2_s": {"300 K": 3.0, "600 K": 8.4, "900 K": 15}, "doping_at_that_power_factor_per_cm3": {"300 K": 3e+19, "600 K": 1e+20, "900 K": 2e+20}, "seebeck_coefficient_at_that_power_factor_microvolt_per_K": {"300 K": -130, "600 K": -131, "900 K": -132}, "gap_of_these_bands_eV": 4.25}, "ground_state": {"method": "r²SCAN", "program": "dft", "energy_above_hull_meV_per_atom": 6, "magnetic_order": "none"}, "notes_on_the_results": {"notes": ["The bands have a gap of 4.25 eV, against a gap of 4.24 eV without spin–orbit coupling.", "Within 0.3 eV of their bottom, the conduction bands have minima at Γ (one valley).", "A null Seebeck coefficient at one doping is where the Fermi level would lie over 0.5 eV beyond the gap, which wasn't calculated."]}, "run_times": {"this_property": ["r²SCAN+SOC single point with band energies, 3 runs (16 atoms, 50 k-points): from 11 s (bands at 19 k-points) to 22 s (bands at 46 k-points) on 16 vCPUs (AMD EPYC), summing to 47 s.", "BoltzTraP2, band interpolation and Boltzmann transport (16 atoms, 3 bands, 63 irreducible k-points): 3 s on 4 vCPUs (AMD EPYC).", "BoltzTraP2, band interpolation and search for valleys (16 atoms, 3 bands, 63 irreducible k-points): 2 s on 4 vCPUs (AMD EPYC).", "Together these used 13 vCPU-minutes."]}}